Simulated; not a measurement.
{"formula": "GeIrTe", "space_group": "P2_1/c", "property": "electric field gradients and quadrupole couplings", "method": {"name": "r²SCAN", "program": "dft", "known_error": "These runs use's own PAW data, which differ from the ground state's."}, "notes": ["The gradients are for atoms at rest. Vzz is the tensor's principal value of largest size. A coupling is the size of eQVzz/h, for the isotope's tabulated quadrupole moment Q (Stone, IAEA, INDC(NDS)-0833, 2021).", "Spin–orbit coupling is left out, which can move the gradients at and beside Ir and Te. In our tests it moved some heavy elements' by next to nothing, and Bi's in Bi₂Se₃ by over half."], "caution": "The crystal's structure or ground state is in some doubt; see the notes after the results.", "values": {"sites": {"Ge": {"Vzz_1e21_V_per_m2": -19.3, "asymmetry": 0.37, "isotope": "73Ge", "quadrupole_coupling_size_MHz": 91.7, "highest_NQR_line_MHz": 15.1}, "Ir": {"Vzz_1e21_V_per_m2": 12.7, "asymmetry": 0.18, "Vzz_axis": "at 85° to its shortest bond (to Ge)", "isotope": "191Ir", "quadrupole_coupling_size_MHz": 251, "highest_NQR_line_MHz": 126}, "Te": {"Vzz_1e21_V_per_m2": -10.2, "asymmetry": 0.47}}}, "structure": {"cell": {"a": 6.438, "b": 6.381, "c": 6.502, "beta": 114.48}, "sites": [["Ge", "4e", 0.1467, 0.1492, 0.3328], ["Ir", "4e", 0.2194, 0.0087, 0.7076], ["Te", "4e", 0.3404, 0.6218, 0.6352]], "relaxed_in": "r²SCAN", "starting_structure": "a calculated one from the Alexandria database"}, "ground_state": {"method": "r²SCAN", "program": "dft", "energy_above_hull_meV_per_atom": 0, "magnetic_order": "none"}, "notes_on_the_results": {"notes": ["By Löwdin's projections in the DFT code, Ir's d orbitals hold 8.09 electrons, and dxy + dx²−y² − (dxz + dyz)/2 − dz² is +0.06, with z along the axis of Vzz. These counts move charge from anions to cations, so they compare only between sites with like neighbours, and to about 0.03 electron. A positive imbalance makes Vzz more positive, but uneven p orbitals, which aren't counted, often outweigh it.", "The gradient at Ir is less sure than the known error says.", "The remaining notes are on the crystal's structure and ground state.", "Learned potentials relaxed some other structures of this formula and put them higher, and DFT didn't calculate them, so one may still be lower.", "Without spin–orbit coupling, a narrow gap in r²SCAN of a compound of Sb, Te, Hg or Tl can be too wide as well as too narrow."]}, "run_times": {"this_property": ["r²SCAN single point with electric field gradients (12 atoms, 180 k-points): 59 s on 4 vCPUs (Intel Xeon).", "r²SCAN single point (12 atoms, 180 k-points): 37 s on 4 vCPUs (AMD EPYC).", "Together these used 6.4 vCPU-minutes."]}}